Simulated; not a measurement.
{"formula": "Ni7Pt3", "space_group": "Pmm2", "property": "orbital make-up of the electronic states", "method": {"name": "r²SCAN, with Löwdin's projections of the states", "program": "our DFT code", "known_error": "In our tests on 61 crystals, our DFT code and VASP agreed within 0.05 eV on a centre and 1 point on a share nine times in ten, but another choice of orbitals often changes a share by 10 to 60% of itself, and typically moves a centre by 0.1 eV, or by 0.3 for an early metal's d and 0.7 for a metal's p."}, "notes": ["Our DFT code projects the states on free atoms' orbitals, made orthogonal by Löwdin's method, and our own script averages over energy, so counts and shares are approximate.", "A shell's centre is the mean energy of the middle 80% of its filled states, over all its element's atoms, and its marks are the means around their 10% and 90% points. Its count includes its share of the bonds, so a formally empty shell has one too.", "Energies are from the Fermi level, and states are counted down to −12 eV. A shell may have gaps between its marks, so its centre is a mean and needn't be a level. Weight in a distant band can pull a mark far out, and the centre too.", "Densities of states are of both spins, and are converged to about 5%, except beside narrow peaks and in dips. Those at the Fermi level are averaged over about 0.1 eV, so beside a steep edge they take in its tail.", "The rest of the states lies in shells that aren't named, such as most elements' outer s, or in no orbital, as between the atoms. Most metals' empty p shells aren't projected on, so their neighbours' counts and shares take in part of that weight.", "These states are calculated without spin–orbit coupling, which would split Pt 5d.", "The remaining notes are on the crystal's structure and ground state.", "r²SCAN can give a metal moments that are too large, or that the real one lacks, and can choose the wrong order."], "structure": {"cell": {"a": 2.631, "b": 3.492, "c": 13.256}, "sites": [["Ni", "1a", 0, 0, 0], ["Ni", "1a", 0, 0, 0.1804], ["Ni", "1a", 0, 0, 0.3628], ["Ni", "1a", 0, 0, 0.5729], ["Ni", "1d", 0.5, 0.5, 0.0915], ["Ni", "1d", 0.5, 0.5, 0.2729], ["Ni", "1d", 0.5, 0.5, 0.9085], ["Pt", "1a", 0, 0, 0.806], ["Pt", "1d", 0.5, 0.5, 0.4666], ["Pt", "1d", 0.5, 0.5, 0.6781]], "relaxed_in": "r²SCAN", "starting_structure": "a calculated one from the Alexandria database"}, "values": {"filled_shells": {"Ni 3d": {"electrons_per_atom": 8.8, "centre_eV": -2.25, "lower_mark_eV": -4.3, "upper_mark_eV": -0.7}, "Pt 5d": {"electrons_per_atom": 9.0, "centre_eV": -3.7, "lower_mark_eV": -6.1, "upper_mark_eV": -0.9}}, "states_at_the_fermi_level_per_eV_per_atom": 1.07, "mean_states_per_eV_per_atom_in_ranges_from_the_fermi_level": {"−1.5 to 0 eV": 1.7, "−0.3 to 0 eV": 1.09, "0 to 0.3 eV": 1.14, "0 to 1.5 eV": 0.66}, "shares_at_the_fermi_level_percent": {"Ni 3d": 75, "Pt 5d": 17, "the rest": 8}, "states_at_the_fermi_level_per_eV_per_atom_of_its_element": {"Ni 3d": 1.14, "Pt 5d": 0.61}}, "ground_state": {"method": "r²SCAN", "program": "our DFT code", "energy_above_hull_meV_per_atom": 70, "magnetic_order": "ferromagnetic"}, "notes_on_the_results": {"notes": ["Within 1.5 eV of the Fermi level the density of states, per eV and atom and averaged over about 0.1 eV, is highest (2.72) at −1.30 eV. Within 1.5 eV of the Fermi level it is lowest (0.28) at the upper end of that range.", "The remaining notes are on the crystal's structure and ground state.", "Another structure of this formula, one from Alexandria in space group C2/m, lies 65 meV per atom below the crystal."]}, "run_times": {"this_property": ["Our DFT code, r²SCAN single point with density of states (10 atoms, 390 k-points, 2,375-point k-mesh for the density of states, spin-polarised): 2.7 min on 16 vCPUs (AMD EPYC)."]}}